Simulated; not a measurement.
{"formula": "KLiAgBr3", "space_group": "P2_1/m", "property": "effective masses", "method": {"name": "r²SCAN+rVV10 without spin–orbit coupling or phonons, as the bare bands' conductivity masses, averaged over each edge's carriers at 300 K", "program": "The DFT code and BoltzTraP2 26.3.1", "known_error": "We have no test on bands as narrow as its holes', whose masses depend strongly on the functional, and whose real carriers often hop as small polarons, while in our tests the electrons' masses of 12 semiconductors were 8% off HSE06's."}, "notes": ["A carrier's mass is the harmonic mean over directions.", "The distance to the next band is the least at one k-point, among the states within 0.1 eV of the edge.", "Coordinates of k are in the reciprocal axes of the conventional cell.", "The remaining notes are on the crystal's structure and ground state.", "r²SCAN+rVV10 puts Cu's and Ag's filled d levels too high, so such a compound's gap is typically 1 to 2 eV too narrow, and can close."], "structure": {"cell": {"a": 8.412, "b": 4.16, "c": 9.777, "beta": 108.26}, "sites": [["K", "2e", 0.1962, 0.25, 0.2368], ["Li", "2e", 0.1401, 0.25, 0.6257], ["Ag", "2e", 0.6257, 0.25, 0.0875], ["Br", "2e", 0.1253, 0.25, 0.8818], ["Br", "2e", 0.5188, 0.25, 0.7904], ["Br", "2e", 0.8083, 0.25, 0.4994]], "relaxed_in": "r²SCAN+rVV10", "starting_structure": "a calculated one from the Alexandria database"}, "values": {"electron_mass_mₑ": 0.45, "electron_masses_by_direction_mₑ": {"along b": 0.38, "at 3° from the normal to the bc plane": 0.48, "at 3° from c": 0.5}, "electron_density_of_states_mass_mₑ": 0.44, "effective_density_of_conduction_states_at_300_K_per_cm3": 7.2e+18, "conduction_bottom_at": "Γ", "distance_to_the_next_conduction_band_eV": 1.57, "hole_mass_mₑ": 3.4, "hole_masses_by_direction_mₑ": {"along b": 1.2, "at 6° from the normal to the bc plane": 20, "at 6° from c": 32}, "hole_density_of_states_mass_mₑ": 8.0, "effective_density_of_valence_states_at_300_K_per_cm3": 5.6e+20, "valence_top_at": "near k = (0.24, 0, −0.12)", "distance_to_the_next_valence_band_eV": 0.0}, "ground_state": {"method": "r²SCAN+rVV10", "program": "dft", "energy_above_hull_meV_per_atom": 28, "magnetic_order": "none"}, "notes_on_the_results": {"notes": ["The valence band comes within 0.02 eV of its top at Γ too."]}, "run_times": {"this_property": ["r²SCAN+rVV10 single point with band energies, 6 runs (12 atoms, 32 k-points): from 7 s (bands at 52 k-points) to 16 s (bands at 320 k-points) on 16 vCPUs, summing to 75 s.", "r²SCAN+rVV10 single point with band energies (12 atoms, 32 k-points, bands at 1 k-point): 10 s on 4 vCPUs (Intel Xeon).", "BoltzTraP2, band interpolation and Boltzmann transport (12 atoms, 4 bands, 767 irreducible k-points): 19 s on 4 vCPUs (AMD EPYC).", "Together these used 22 vCPU-minutes."]}}